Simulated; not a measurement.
{"formula": "KNF6", "space_group": "R-3m", "property": "orbital make-up of the electronic states", "method": {"name": "r²SCAN, with Löwdin's projections of the states", "program": "our DFT code", "known_error": "In our tests on 61 crystals, our DFT code and VASP agreed within 0.05 eV on a centre and 1 point on a share nine times in ten, but another choice of orbitals often changes a share by 10 to 60% of itself, and typically moves a centre by 0.1 eV, or by 0.3 for an early metal's d and 0.7 for a metal's p."}, "notes": ["Our DFT code projects the states on free atoms' orbitals, made orthogonal by Löwdin's method, and our own script averages over energy, so counts and shares are approximate.", "A shell's centre is the mean energy of the middle 80% of its filled states, over all its element's atoms, and its marks are the means around their 10% and 90% points. Its count includes its share of the bonds, so a formally empty shell has one too.", "What a shell has below the lowest energy that is counted, as in the 2s bands of N, O and F, is left out, so its count can be short.", "Energies are from the valence-band top, and states are counted down to −12 eV, or −17 for K 3p. A shell may have gaps between its marks, so its centre is a mean and needn't be a level. Weight in a distant band can pull a mark far out, and the centre too.", "The shares of the highest filled and the lowest empty state are means over any states that are degenerate with them. Those within 0.3 eV can differ, since a flatter band nearby can outweigh that state.", "The rest of the states lies in shells that aren't named, such as most elements' outer s, or in no orbital, as between the atoms. Most metals' empty p shells aren't projected on, so their neighbours' counts and shares take in part of that weight.", "The remaining notes are on the crystal's structure and ground state.", "The gap of a halide in r²SCAN is typically 25 to 35% too narrow, by our tests."], "values": {"filled_shells": {"K 3p": {"electrons_per_atom": 6.0, "centre_eV": -9.24, "lower_mark_eV": -9.3, "upper_mark_eV": -9.2}, "N 2p": {"electrons_per_atom": 2.0, "centre_eV": -7.05, "lower_mark_eV": -7.2, "upper_mark_eV": -6.9}, "F 2p": {"electrons_per_atom": 5.2, "centre_eV": -1.8, "lower_mark_eV": -5.5, "upper_mark_eV": -0.3}}, "shares_within_0.3_eV_of_the_valence_band_top_percent": {"F 2p": 100}, "shares_within_0.3_eV_of_the_conduction_band_bottom_percent": {"F 2p": 65, "the rest": 35}, "shares_of_the_highest_filled_state_percent": {"F 2p": 100}, "shares_of_the_lowest_empty_state_percent": {"F 2p": 63, "the rest": 37}}, "structure": {"cell": {"a": 5.112, "c": 13.491}, "sites": [["K", "3a", 0, 0, 0], ["N", "3b", 0, 0, 0.5], ["F", "18h", 0.1442, 0.8558, 0.4333]], "relaxed_in": "r²SCAN", "starting_structure": "a calculated one, made by putting other elements into a structure from the Materials Project or the Crystallography Open Database and relaxing it with the learned potential PET-OMat"}, "ground_state": {"method": "r²SCAN", "program": "our DFT code", "energy_above_hull_meV_per_atom": 251, "magnetic_order": "none"}, "notes_on_the_results": {"notes": ["The highest energy at which K 3p holds most of the states is −9.13 eV, and the next band begins 1.85 eV above that."]}, "run_times": {"this_property": ["Our DFT code, r²SCAN single point with density of states (8 atoms, 6×6×6 k-mesh, 13×13×13 k-mesh for the density of states): 5 s on 16 vCPUs (AMD EPYC)."]}}